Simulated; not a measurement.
{"step": "C2H5* → CH3CH* + H*", "face": "tetragonal WSi₂(112)", "about": "Part of a network of reactions for the thermal atomic layer deposition of WSi2 on itself. The slab was cut from the crystal at rev-vdW-DF2's lattice (a = 3.226, c = 7.858 Å), and is 8.4 Å thick, with its lowest 57% of atoms held and Si outermost. In rev-vdW-DF2 it had the lowest surface energy of 19 endings of 9 low-index faces that aren't polar, each in its smallest cell, at chemical potentials midway between those of the film's equilibria with its two neighbouring solids. In rev-vdW-DF2's tests of this slab with Cl, CO and an adatom, a finer k-mesh than the energies' moved an energy of adsorption by up to 0.005 eV (0.3%), a wider cell (where the site was the same) by 0.04 eV (2.4%), and more held layers by 0.09 eV (5.5%), where the percentages are of those energies' mean size. Its outer atoms shift off their symmetric places, in patterns that lie within 0.02 eV a cell of one another. The film is taken to be this form of the crystal, though it may grow in another, or be amorphous.", "method": "Plane-wave PAW DFT in our DFT code. rev-vdW-DF2 made the structures and vibrations, from starts that learned potentials proposed, and r²SCAN+rVV10, optB88-vdW and RPBE are single points on those structures. optB88-vdW is close kin to rev-vdW-DF2, so their agreement shows little, and RPBE has no dispersion, so it binds large fragments too weakly. A star marks what is adsorbed. Each fragment is alone in its cell on a clean face, where a film that grows is crowded and rough. Energies are electronic, with no zero-point energy unless they say so. The slab is W24Si60, with its lowest 48 atoms held, in a cell of 1.24 nm² by 25 Å, with a dipole correction. Its k-mesh is 2×2 shifted for structures and 3×3 for energies, which are extrapolated from a Gaussian smearing of 0.2 eV. Each energy had a search for lower electronic states. rev-vdW-DF2's also tested for a magnet, and the other methods have spin only where it found one. Wavenumbers are with the slab held still, so by the reduced mass the stretch of a bond to one of its atoms is too low, by up to about half where that atom is much the lighter. Reactants and products are each at their lowest found, and apart, from runs that aren't among those timed here. Atoms count as bonded within 1.22 times the sum of their covalent radii plus 0.1 Å, and hollows of different stacking aren't told apart.", "search": "The learned potential PET-MAD began 18 scans and 40 guesses with the bonds half made, and refined the lowest, which it also tried at 24 other places. Another learned potential climbed from 32 copies of the lowest tops. DFT tried 2 of the lowest paths, and a lower one may exist. Moves between sites and conformers are taken to be faster than the step. One calculator jumped between all these structures, which is the likely cause of any warning on its trajectory's energy.", "known_errors": ["Against 15 barriers of small molecules on Ru, Rh, Ir and NiAl, derived from measurements (three are those of functionals that match molecular beams, one of them RPBE), the mean absolute error was 0.41 eV (46% of the mean size) in rev-vdW-DF2, 0.50 (55%) in r²SCAN+rVV10, 0.35 (39%) in optB88-vdW and 0.16 (18%) in RPBE. On average rev-vdW-DF2 put the 7 from the gas 0.56 eV (77%) too low, the 5 splittings on the surface 0.29 eV (31%) too low and the 3 recombinations 0.28 eV (22%) too high. In rev-vdW-DF2, 29 differences between them of over 0.2 eV (0.87 on average) were 58% off, and 86% had the right sign. So rev-vdW-DF2 missed our pass mark (0.2 eV and 25%, with differences under 50% off and 85% right in sign). RPBE met it. Trends between faces are barely tested. No measured case had a halogen, a precursor or a large ligand, or was on Mo or a silicide.", "A random 162 steps were searched again on PET-MAD alone, about three times as hard and from another seed. In rev-vdW-DF2 its top was over 0.1 eV lower (about 14% of a typical barrier) in 24, and that much higher in 11. Only 10 of the lower ones were converged saddles that lead to the products, and those were at most 0.5 eV lower.", "As a test of the program alone, VASP made r²SCAN+rVV10 single points on the same structures for 1099 steps of smaller fragments without spin. Its barriers differed from our DFT code's by a mean 0.004 eV (0.6% of their mean size), and by at most 0.03."], "outcome": "The top is a saddle that was converged on DFT's forces, with a negative curvature along its mode. DFT relaxations from its two sides gave the structures before and after it. Those could stop at 0.05 eV/Å, so either may be a shelf and no true minimum.", "top_above_the_reactants_eV": {"rev-vdW-DF2": 1.53, "r²SCAN+rVV10": 1.54, "optB88-vdW": 1.61, "RPBE": 1.8, "range": "0.27 eV, 17% of their mean size (0.08 eV without RPBE)"}, "reaction_energy_eV": {"rev-vdW-DF2": 0.38, "r²SCAN+rVV10": 0.33, "optB88-vdW": 0.4, "RPBE": 0.57, "range": "0.24 eV, 57% of their mean size (0.07 eV without RPBE)", "signs": "agree"}, "rates": {"about": "By transition-state theory, at kT/h over the highest in free energy of the top and the two sides, with no tunnelling, diffusion or count of equivalent paths. Where two fragments meet, a constant is per site, and is to be multiplied by both coverages. The adsorbate's atoms vibrate harmonically on a rigid slab, with imaginary modes and those under 50 cm⁻¹ raised to that, which understates the entropy of what is loosely bound.", "°C": [200, 300, 400], "forward": {"rev-vdW-DF2_zero_point_change_to_the_top_eV": -0.16, "rev-vdW-DF2_prefactor_over_the_top_at_300_°C_per_s": "1.5e+12", "log10_rate_constant_per_s": {"rev-vdW-DF2": [-2.5, 0.1, 2.0], "r²SCAN+rVV10": [-2.6, 0.0, 1.9], "optB88-vdW": [-3.3, -0.6, 1.4], "RPBE": [-5.4, -2.3, -0.1], "range": [2.9, 2.4, 2.1], "range_without_RPBE": [0.8, 0.7, 0.6]}}, "backward": {"rev-vdW-DF2_zero_point_change_to_the_top_eV": -0.05, "rev-vdW-DF2_prefactor_over_the_top_at_300_°C_per_s": "1.0e+13", "log10_rate_constant_per_s": {"rev-vdW-DF2": [1.2, 3.3, 4.8], "r²SCAN+rVV10": [0.5, 2.8, 4.3], "optB88-vdW": [0.6, 2.8, 4.4], "RPBE": [0.4, 2.6, 4.2], "range": [0.8, 0.7, 0.6], "range_without_RPBE": [0.7, 0.5, 0.5]}}}, "in_rev-vdW-DF2": {"apart": {"C2H5*": "C to 1 Si", "CH3CH*": "C to 2 Si", "H*": "H to 1 Si"}, "along_the_path": {"before": {"eV_against_the_top_on_the_structures_mesh": -1.54, "parting_C1–H3_Å": 1.1, "bonded": "C to 1 Si"}, "top": {"eV_against_the_top_on_the_structures_mesh": 0.0, "parting_C1–H3_Å": 1.74, "bonded": "C to 1 Si and 1 W; H to 1 Si and 1 W"}, "after": {"eV_against_the_top_on_the_structures_mesh": -0.11, "parting_C1–H3_Å": 2.35, "bonded": "C to 1 Si and 1 W; H to 1 Si and 1 W"}}, "at_the_top": {"bonds_to_the_slab_Å": {"C1–Si(s)": [1.83], "C1–W(s)": [2.5], "H3–W(s)": [1.83], "H3–Si(s)": [1.86]}, "own_bonds_Å": {"C1–H2": 1.1, "C1–C4": 1.51, "C4–H5": 1.1, "C4–H6": 1.1, "C4–H7": 1.1}, "bader_charge_e": -1.08, "bader_charges_e": {"C1": -0.92, "H2": 0.04, "H3": -0.25, "C4": 0.04, "H5": -0.0, "H6": 0.01, "H7": 0.0}, "work_function_eV": {"clean": 4.63, "with_it": 4.33}, "d_band_centre_of_the_bonded_atoms_when_clean_eV": -0.31, "largest_move_of_a_slab_atom_Å": 0.37, "wavenumbers_cm-1": "705i 100 160 243 270 339 520 576 923 978 1011 1058 1224 1355 1422 1430 1590 2901 2958 2965 2986", "structure_Å": "C1 0.00 0.00 1.15; H2 -0.84 0.60 1.53; H3 0.29 1.54 0.40; C4 1.06 -0.27 2.21; H5 1.63 0.64 2.45; H6 0.58 -0.62 3.14; H7 1.77 -1.04 1.88; W(s) 0.74 0.66 -1.14; Si(s) -0.61 -1.27 -0.02; Si(s) -0.10 3.09 -0.55"}}, "doubts": ["Some of these results are doubtful; see the notes after them."], "notes_on_the_results": {"doubts": ["CH3CH* moves distant atoms of the slab by up to 0.41 Å, so its energy may include a change of the face itself."]}, "run_times": ["a search for a fragment's poses with the learned potential PET-MAD (91 atoms): 198 s on 16 vCPUs (Intel Xeon).", "a search for a step's saddles with the learned potential PET-MAD (91 atoms): 1,037 s on 16 vCPUs (Intel Xeon).", "rev-vdW-DF2 search for a saddle and its ends in our DFT code, with the learned potential PET-MAD choosing the steps (91 atoms): 891 s on 16 vCPUs (Intel Xeon).", "rev-vdW-DF2 relaxation of a slab in our DFT code (84 atoms): 26 s on 16 vCPUs (AMD EPYC).", "rev-vdW-DF2 single point on a slab in our DFT code, with a search for lower electronic states, 3 runs (84 to 91 atoms): 16 to 240 s each on 16 vCPUs (AMD EPYC).", "r²SCAN+rVV10 single point on a slab in our DFT code, with a search for lower electronic states, 2 runs (84 to 91 atoms): 82 to 100 s each on 16 vCPUs (AMD EPYC).", "optB88-vdW single point on a slab in our DFT code, with a search for lower electronic states, 2 runs (84 to 91 atoms): 29 to 78 s each on 16 vCPUs (AMD EPYC).", "RPBE single point on a slab in our DFT code, with a search for lower electronic states, 2 runs (84 to 91 atoms): 19 to 158 s each on 16 vCPUs (AMD EPYC, Intel Xeon).", "searches for saddles and their ends with a learned potential, and not DFT (91 atoms): 24 s on one shared H100.", "rev-vdW-DF2 force constants of an adsorbate by finite differences in our DFT code, 2 runs (91 atoms): 241 to 302 s each on 16 vCPUs (AMD EPYC)."]}